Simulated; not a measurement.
{"formula": "SrFe12O19", "space_group": "P6_3/mmc", "property": "relaxed structure and ground state", "method": {"name": "r²SCAN", "program": "dft", "in_general": "The crystal is relaxed with density functional theory in a plane-wave PAW code, using r²SCAN, a meta-GGA functional, with spin. DFT starts from a learned potential's guess (PET-MAD or PET-OMat) where that lies near the starting structure, and from the starting structure too where the guess goes far. A few collinear magnetic orders are tried wherever a moment survives, and the relaxation keeps the starting symmetry unless such an order lowers it. All this is at 0 K, for perfectly ordered crystals, without zero-point energy, spin–orbit coupling, a Hubbard U or long-range dispersion forces."}, "structure": {"cell": {"a": 5.86, "c": 22.975}, "sites": [["Sr", "2c", "1/3", "2/3", 0.25], ["Fe", "2a", 0, 0, 0], ["Fe", "2b", 0, 0, 0.25], ["Fe", "4f", "1/3", "2/3", 0.5267], ["Fe", "4f", "1/3", "2/3", 0.6909], ["Fe", "12k", 0.169, 0.338, 0.1092], ["O", "4e", 0, 0, 0.1523], ["O", "4f", "1/3", "2/3", 0.0554], ["O", "6h", 0.8182, 0.6364, 0.25], ["O", "12k", 0.1576, 0.3152, 0.5524], ["O", "12k", 0.4968, 0.9936, 0.1516]], "relaxed_in": "r²SCAN", "starting_structure": "a measured one from the Crystallography Open Database", "before_relaxation": {"space_group": "P6_3/mmc", "cell": {"a": 5.886, "c": 23.054}, "sites": [["Sr", "2c", "1/3", "2/3", 0.25], ["Fe", "2a", 0, 0, 0], ["Fe", "2b", 0, 0, 0.25], ["Fe", "4f", "1/3", "2/3", 0.5258], ["Fe", "4f", "1/3", "2/3", 0.6902], ["Fe", "12k", 0.1674, 0.3348, 0.1091], ["O", "4e", 0, 0, 0.1527], ["O", "4f", "1/3", "2/3", 0.0602], ["O", "6h", 0.8185, 0.637, 0.25], ["O", "12k", 0.1596, 0.3192, 0.5553], ["O", "12k", 0.4871, 0.9742, 0.1533]]}}, "values": {"volume_Å3_per_atom": 10.67, "density_g_per_cm3": 5.16, "formation_energy_eV_per_atom": -1.784, "cohesive_energy_eV_per_atom": 5.28, "band_gap_eV": 0.85, "least_direct_gap_eV": 1.22, "magnetic_order": "ferrimagnetic", "net_spin_moment_μB_per_formula_unit": 20.0, "largest_atomic_spin_moment_μB": 3.82}, "measured": ["Measured at 293 K: a = 5.886 Å and c = 23.054 Å (Lepoittevin, Journal of Solid State Chemistry, 2016; COD 1561394). The relaxed volume is 1.2% smaller. In the measured cell, the relaxed fractional coordinates put every atom within 0.12 Å of its measured place."], "notes_on_the_results": {"notes": ["Relaxed SrFe₁₂O₁₉: space group P6_3/mmc, 64 atoms in the primitive cell, 10.67 Å³ per atom, 5.16 g/cm³", "Neighbours: Sr has 12 O (6 at 2.80 and 6 at 2.93 Å) [SrO₁₂ anticuboctahedron]. Fe1, Fe4 and Fe5 have 6 O at 1.93 to 2.11 Å [FeO₆ octahedron, angles 81 to 100°]. Fe2 has 5 O (3 at 1.85 and 2 at 2.25 Å) [FeO₅ trigonal bipyramid]. Fe3 has 4 O (3 at 1.88 and 1 at 1.89 Å) [FeO₄ tetrahedron]. O1 has 4 Fe (3 at 1.98 and 1 at 2.25 Å). O2 and O4 have 4 Fe at 1.88 to 2.11 Å. O3 has 3 Fe (1 at 1.85 and 2 at 2.05 Å) and 2 Sr at 2.93 Å. O5 has 3 Fe (2 at 1.93 and 1 at 1.95 Å) and 1 Sr at 2.80 Å. The shortest Fe–Fe distance is 2.72 Å and Sr–Fe 3.38 Å.", "Formation energy: −1.784 eV per atom, from fcc Sr (space group Fm-3m, ferromagnetic in r²SCAN, unlike the real metal; the moments lower it by about 8 meV per atom), ferromagnetic bcc Fe (space group Im-3m) and O₂ molecules.", "Magnetism: ferrimagnetic, with a net moment of 20.00 μB per formula unit (μ₀M = 0.682 T). Spins are parallel out to 3.04 Å, and opposed in all of the Fe1–Fe3 pairs at 3.44 Å and in all of the Fe4–Fe5 pairs at 3.48 Å. The moments within atomic spheres, whose radii are about 0.4 of each atom's shortest bond and so grow with it, are Fe1 3.82, Fe2 3.55, Fe3 −3.54, Fe4 −3.67, Fe5 3.77, O1 0.42, O2 0.11, O3 0.05, O4 0.09, O5 0.20 μB.", "This is the lowest state found from 87 collinear starts. On the structure relaxed from parallel spins, rougher runs with fewer k-points give the states these energies in meV per Fe, by the share of pairs that are opposed: this order (none of Fe4–Fe4 at 2.74 Å, all of Fe1–Fe3 at 3.49 Å, all of Fe4–Fe5 at 3.51 Å, none of Fe2–Fe5 at 3.68 Å and all of Fe2–Fe4 at 3.69 Å), −329; all of Fe4–Fe4 at 2.74 Å, all of Fe1–Fe3 at 3.49 Å, all of Fe4–Fe5 at 3.51 Å, half of Fe2–Fe5 at 3.68 Å and half of Fe2–Fe4 at 3.69 Å, −306; half of Fe4–Fe4 at 2.74 Å, all of Fe1–Fe3 at 3.49 Å, all of Fe4–Fe5 at 3.51 Å, 1/4 of Fe2–Fe5 at 3.68 Å and 3/4 of Fe2–Fe4 at 3.69 Å, −294; parallel, 0. With each relaxed and with the full k-points, this state lies 352 meV per Fe below parallel spins. The list leaves out further states, from −289 up.", "Band gap (r²SCAN): 0.85 eV, from the top of the valence bands at a point near k = (0.05, 0, 0) in the majority spin to the bottom of the conduction bands at Γ in the other. At their nearest, the two edges' k-points lie 0.06 Å⁻¹ apart. The least direct gap within one spin is 1.22 eV, at Γ. Here k is in the reciprocal axes of the conventional cell."]}, "run_times": {"this_calculation": ["The learned potential PET-OMat, first guess at the structure, which DFT may not use (64 atoms): 16 s on 4 vCPUs (Intel Xeon).", "r²SCAN single point, 91 runs: from 13 s (64 atoms, 50 k-points, light settings) to 4.8 min (64 atoms, 50 k-points, spin-polarised, light settings) on 16 vCPUs, summing to 92 min.", "r²SCAN relaxation, 3 runs (64 atoms, 50 k-points, spin-polarised): from 88 s (5 steps) to 1.8 min (8 steps) on 16 vCPUs, summing to 5.0 min.", "r²SCAN single point with band energies, 3 runs (64 atoms, 98 k-points, spin-polarised): from 65 s (bands at 14 k-points) to 2.2 min (bands at 46 k-points) on 16 vCPUs, summing to 4.5 min.", "Together these used 27 vCPU-hours."]}}